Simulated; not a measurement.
{"formula": "MgPtGa5", "space_group": "P4/mmm", "property": "orbital make-up of the electronic states", "method": {"name": "r²SCAN, with Löwdin's projections of the states", "program": "our DFT code", "known_error": "In our tests on 61 crystals, our DFT code and VASP agreed within 0.05 eV on a centre and 1 point on a share nine times in ten, but another choice of orbitals often changes a share by 10 to 60% of itself, and typically moves a centre by 0.1 eV, or by 0.3 for an early metal's d and 0.7 for a metal's p."}, "notes": ["Our DFT code projects the states on free atoms' orbitals, made orthogonal by Löwdin's method, and our own script averages over energy, so counts and shares are approximate.", "A shell's centre is the mean energy of the middle 80% of its filled states, over all its element's atoms, and its marks are the means around their 10% and 90% points. Its count includes its share of the bonds, so a formally empty shell has one too.", "Energies are from the Fermi level, and states are counted down to −12 eV, or −17 for Ga 4s and Ga 4p. A shell may have gaps between its marks, so its centre is a mean and needn't be a level. Weight in a distant band can pull a mark far out, and the centre too.", "Densities of states are of both spins, and are converged to about 5%, except beside narrow peaks and in dips. Those at the Fermi level are averaged over about 0.1 eV, so beside a steep edge they take in its tail.", "The rest of the states lies in shells that aren't named, such as most elements' outer s, or in no orbital, as between the atoms. Most metals' empty p shells aren't projected on, so their neighbours' counts and shares take in part of that weight.", "These states are calculated without spin–orbit coupling, which would split Pt 5d."], "structure": {"cell": {"a": 4.409, "c": 6.332}, "sites": [["Mg", "1a", 0, 0, 0], ["Pt", "1b", 0, 0, 0.5], ["Ga", "1c", 0.5, 0.5, 0], ["Ga", "4i", 0, 0.5, 0.2825]], "relaxed_in": "r²SCAN", "starting_structure": "a calculated one from the Alexandria database"}, "values": {"filled_shells": {"Pt 5d": {"electrons_per_atom": 8.9, "centre_eV": -4.48, "lower_mark_eV": -6.4, "upper_mark_eV": -2.4}, "Ga 4s": {"electrons_per_atom": 1.2, "centre_eV": -6.41, "lower_mark_eV": -10.2, "upper_mark_eV": -1.3}, "Ga 4p": {"electrons_per_atom": 2.1, "centre_eV": -4.24, "lower_mark_eV": -8.9, "upper_mark_eV": -0.9}}, "states_at_the_fermi_level_per_eV_per_atom": 0.32, "mean_states_per_eV_per_atom_in_ranges_from_the_fermi_level": {"−1.5 to 0 eV": 0.3, "−0.3 to 0 eV": 0.29, "0 to 0.3 eV": 0.37, "0 to 1.5 eV": 0.35}, "shares_at_the_fermi_level_percent": {"Ga 4p": 53, "Ga 4s": 28, "Pt 5d": 10, "the rest": 9}, "states_at_the_fermi_level_per_eV_per_atom_of_its_element": {"Pt 5d": 0.22, "Ga 4s": 0.12, "Ga 4p": 0.23}}, "ground_state": {"method": "r²SCAN", "program": "our DFT code", "energy_above_hull_meV_per_atom": 107, "magnetic_order": "none"}, "notes_on_the_results": {"notes": ["Within 1.5 eV of the Fermi level the density of states, per eV and atom and averaged over about 0.1 eV, is highest (0.42) at +0.80 eV. Within 1.5 eV of the Fermi level it is lowest (0.26) at −0.35 eV."]}, "run_times": {"this_property": ["Our DFT code, r²SCAN single point with density of states (7 atoms, 384 k-points, 2,475-point k-mesh for the density of states): 27 s on 4 vCPUs (AMD EPYC)."]}}